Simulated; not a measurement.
{"formula": "AlCrTaO6", "space_group": "P4_2nm", "property": "band gap", "method": {"name": "HSE06, without phonons or spin–orbit coupling, but for the values that name the coupling", "program": "dft", "known_error": "In our tests on 44 magnetic insulators of 3d metals, HSE06 missed the measured gap, mostly an edge of absorption, by 0.7 eV on average, and was usually too wide."}, "notes": ["The least direct gap is taken within one spin.", "HSE06's band edges were sought on its k-mesh, at points where the ground state's bands lie at or near their edges, and where its own levels pointed to a narrower gap. So a place that symmetry doesn't fix is usually taken from those bands, and is only rough.", "HSE06 can hold up moments and open a false gap in a compound that is really a metal, as many with one d electron or a mixed valence are.", "That is with the moments along c, and is only an estimate, since a magnet's band edges may be other states in the two methods.", "Coordinates of k are in the reciprocal axes of the conventional cell.", "The remaining notes are on the crystal's structure and ground state.", "r²SCAN+U can choose the wrong magnetic order, or give one to a crystal that really has none."], "values": {"band_gap_eV": 1.69, "gap_type": "indirect, but nearly direct", "valence_top_at": "Γ", "conduction_bottom_at": "near k = (0.25, 0, 0)", "least_direct_gap_eV": 1.71, "least_direct_gap_at": "Γ", "band_gap_with_spin_orbit_eV": 1.69, "sizes_of_the_largest_moments_within_atomic_spheres_μB": {"Cr": 1.74}}, "structure": {"cell": {"a": 4.515, "c": 8.84}, "sites": [["Al", "2a", 0, 0, 0], ["Cr", "2a", 0, 0, 0.331], ["Ta", "2a", 0, 0, 0.6618], ["O", "4c", 0.1904, 0.1904, 0.165], ["O", "4c", 0.2019, 0.2019, 0.8368], ["O", "4c", 0.2029, 0.2029, 0.4971]], "relaxed_in": "r²SCAN+U (U = 1 eV on Cr)", "starting_structure": "a calculated one from the Alexandria database"}, "ground_state": {"method": "r²SCAN+U", "program": "dft", "energy_above_hull_meV_per_atom": 59, "band_gap_eV": 0.41, "band_gap_with_spin_orbit_eV": 0.41, "magnetic_order": "ferromagnetic"}, "notes_on_the_results": {"notes": ["Both edges belong to the majority spin.", "Spin–orbit coupling doesn't change the gap in r²SCAN+U on this structure, and so is taken not to change HSE06's."]}, "run_times": {"this_property": ["HSE06 single point with band energies (18 atoms, 75 k-points, bands at 5 k-points, spin-polarised): 55 s on 16 vCPUs (AMD EPYC)."]}}